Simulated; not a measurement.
{"formula": "Cd2As3I", "space_group": "C2/c", "property": "Bader charges", "method": {"name": "r²SCAN+rVV10, with Bader's analysis of the density", "program": "our DFT code", "known_error": "In our tests on over 100 crystals, our DFT code's and VASP's mean charges of an element differed by 0.01 e in the median, and by about 0.3 e at most, in perchlorates, where our DFT code's match a calculation with all the electrons."}, "notes": ["A Bader charge is not an oxidation state: in a salt it's usually smaller, and in an alloy it also counts how the atoms share the space.", "Our own script averages the atoms' charges, and gives any maximum of the density on a bond between two like atoms of a non-metal or metalloid to those atoms.", "The values leave out spin–orbit coupling.", "The remaining notes are on the crystal's structure and ground state.", "The gap in r²SCAN+rVV10 is typically 20 to 30% too narrow, by our tests."], "values": {"mean_charges_e": {"Cd": 0.63, "As": -0.24, "I": -0.54}, "mean_basin_volumes_Å3": {"Cd": 21.4, "As": 25.1, "I": 41.7}}, "structure": {"cell": {"a": 8.469, "b": 9.619, "c": 7.98, "beta": 100.77}, "sites": [["Cd", "8f", 0.2452, 0.1444, 0.2917], ["As", "4e", 0, 0.7903, 0.25], ["As", "8f", 0.1242, 0.0476, 0.9703], ["I", "4e", 0, 0.3733, 0.25]], "relaxed_in": "r²SCAN+rVV10", "starting_structure": "a measured one from the Crystallography Open Database"}, "ground_state": {"method": "r²SCAN+rVV10", "program": "our DFT code", "energy_above_hull_meV_per_atom": 0, "magnetic_order": "none"}, "run_times": {"this_property": ["Our DFT code, r²SCAN+rVV10 single point with Bader charges (12 atoms, 147 k-points): 14 s on 16 vCPUs (AMD EPYC)."]}}